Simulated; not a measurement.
{"material": "amorphous Sb₃₃Te₅₄Se₁₃", "family": "selector and phase-change alloys", "design": {"base": "Te", "second": "Se", "second_percent": 13, "third": "Sb", "third_percent": 33, "fourth": null, "fourth_percent": 0}, "nominal_atomic_percent": {"Sb": 33.0, "Se": 13.0, "Te": 54.0}, "method": "One cell of this glass, which learned potentials quenched from the melt and DFT then relaxed. One cell's values scatter about the glass's. The melts were cooled under a load, which was chosen to bring six trial glasses near their measured densities. So fast a quench leaves more disorder than a real glass has, and the composition may really crystallise or unmix. The cells were relaxed in r²SCAN+rVV10 at one k-point, without spin, first by VASP and then more tightly by our DFT code, which moved this cell's atoms by up to 0.86 Å. The density, the neighbours, the spectrum and HSE06's levels are our DFT code's, of the cells as it left them. The moduli, the formation energy and any dielectric constant are VASP's, of the cells as VASP had left them. A cell counts as relaxed if no force is over 0.15 eV/Å. A learned potential proposes how the ions follow a strain or a field, and directions in which it slides are pinned. That can leave one cell's modulus a fifth too high. The moduli are Voigt's averages, an upper bound. Neighbours are counted within 0.4 Å of the sum of their covalent radii but not across four-membered rings, and their means are over the atoms. The mean bond length averages each kind of bond's median. The formation energy is from the elements' crystals and molecules, whose runs had their own cutoff and k-meshes, with no correction. The electrons' responses are plain r²SCAN's. The spectrum is our DFT code's, of independent electrons on a 2×2×2 mesh, with the empty bands raised by HSE06's shift. Tauc's line is fitted where α is 100,000 to 400,000 per cm. The index is at 1550 nm, from that spectrum alone. The index leaves out the defects' absorption, below the Tauc gap or under 0.25 eV in r²SCAN. From that cut up to the foot of the range of Tauc's fit, or to 0.2 eV above the cut if that is higher, ε₂ is capped by a curve of Tauc's form, (1 − cut/E)², which is scaled to meet the spectrum there, so that ε₂ falls to zero with no step. That shape is a choice. The cut, and the share of ε₂ that the cap keeps, are the whole glass's. A nearly gapless cell's index can be a fifth from the others'. In plain r²SCAN this cell's gap is 0.32 eV at Γ, but 0.12 eV on the spectrum's mesh, so a gap at Γ overstates its band gap.", "check_against_measurements": {"summary": "Against measurements on chalcogenide films and glasses, this method's mean error, and its root-mean-square error in a change, were: density 3% low and 4% (32 cases, and 1 with no value); Young's modulus 14% low and 20% (32 cases); index 7% high and 11% (18 cases); dielectric constant κ 4% high and 24% (8 cases, and 2 with no value); Tauc gap 22% low and 29% (27 cases). Over amorphous materials of all sorts, they were 1% high and 2% for 50 bond lengths, and 1% high and 13% for 53 coordination numbers. Between like materials the Tauc gap did no better than predicting no change. There were too few cases to judge dielectric constant κ. No formation energy or thermal conductivity was compared. The check didn't have the cap on the spectrum, or our DFT code's relaxation, spectra and levels, so the errors with those are untested.", "properties": {"density": {"bar": "met", "least_change_taken_as_resolved": "10%"}, "Young's modulus": {"bar": "missed, with an error in a change of 20%, against a bar of 13% and 44% for predicting no change", "least_change_taken_as_resolved": "22%"}, "refractive index": {"bar": "missed, with an error in a change of 11%, against a bar of 3.5% and 22% for predicting no change", "least_change_taken_as_resolved": "13%"}, "mean bond length": {"bar": "missed, with an error in a change of 2.7% among films, against a bar of 2% and 22% for predicting no change", "least_change_taken_as_resolved": "4%"}, "mean coordination number": {"bar": "missed, with an error in a change of 13% (15% among films), against a bar of 10% and 69% for predicting no change", "least_change_taken_as_resolved": "17%"}}, "failed": {"Tauc gap, between like materials": "an error in a change of 29%, against a bar of 9% and 24% for predicting no change"}}, "atoms_in_the_cell": {"Sb": 32, "Se": 13, "Te": 53}, "density_g_per_cm3": 5.732, "youngs_modulus_gpa": null, "mean_coordination": 2.612, "mean_bond_length_angstrom": 2.838, "formation_energy_ev_per_atom": -0.019, "refractive_index": 4.817, "tauc_gap_ev": 0.695, "bulk_modulus_gpa": null, "shear_modulus_gpa": null, "hse06_gap_between_levels_at_gamma_ev": 0.467, "failures": ["It gave no response to a field. As VASP had left it, its gap in r²SCAN is under 0.25 eV, which is too narrow for a finite field."], "structure_from_the_learned_potential": {"cubic_cell_side_angstrom": 14.801, "positions_angstrom": {"Sb": [[3.671, 1.866, 4.342], [14.749, 4.791, 13.785], [7.907, 4.257, 11.18], [13.046, 9.712, 1.833], [12.994, 12.311, 7.883], [1.214, 11.27, 14.509], [8.673, 6.912, 14.456], [5.053, 9.132, 14.177], [7.974, 8.369, 10.947], [11.605, 14.568, 11.939], [6.446, 1.184, 7.728], [12.815, 13.059, 3.997], [4.879, 3.513, 0.628], [0.03, 9.457, 6.633], [13.124, 1.959, 1.9], [8.318, 2.487, 2.577], [6.331, 7.569, 3.483], [3.881, 1.716, 11.947], [3.302, 0.039, 7.703], [3.726, 8.018, 6.38], [7.925, 12.587, 3.303], [10.859, 3.772, 4.616], [11.655, 6.699, 11.843], [0.76, 0.321, 13.933], [2.745, 9.535, 2.805], [9.59, 11.682, 14.637], [7.266, 9.963, 7.184], [14.552, 3.792, 5.719], [7.043, 5.844, 7.245], [3.972, 12.104, 11.093], [9.936, 14.428, 6.265], [7.736, 0.25, 12.59]], "Se": [[13.049, 6.827, 14.092], [9.921, 8.749, 12.783], [5.937, 1.515, 1.958], [6.082, 2.65, 13.177], [4.992, 5.906, 5.328], [14.525, 11.229, 3.28], [14.387, 13.509, 6.058], [2.353, 2.445, 14.175], [1.689, 1.158, 5.895], [9.388, 14.713, 3.567], [12.55, 1.838, 4.742], [7.709, 13.446, 6.986], [5.072, 9.676, 4.804]], "Te": [[6.401, 10.856, 12.219], [12.376, 3.161, 9.752], [10.366, 7.134, 2.651], [3.572, 5.205, 11.097], [1.872, 3.546, 9.351], [1.43, 13.526, 9.456], [7.306, 9.321, 1.078], [11.252, 8.595, 8.078], [0.271, 0.05, 2.269], [6.362, 6.593, 12.781], [12.772, 7.779, 3.898], [1.197, 7.618, 4.768], [7.172, 3.267, 5.215], [0.844, 8.665, 0.782], [9.439, 10.45, 9.084], [10.063, 4.537, 13.18], [14.311, 2.134, 8.027], [3.312, 14.348, 2.777], [10.342, 10.836, 2.61], [5.747, 14.685, 10.164], [11.127, 11.561, 5.829], [9.064, 2.457, 7.113], [12.351, 5.468, 6.332], [9.672, 1.353, 14.643], [5.513, 13.974, 4.585], [13.28, 2.076, 13.698], [14.755, 7.423, 8.648], [12.88, 10.882, 13.726], [9.144, 1.714, 10.572], [2.26, 10.427, 8.115], [11.301, 4.611, 1.851], [1.832, 6.726, 12.588], [5.676, 3.827, 8.892], [4.005, 7.239, 1.797], [8.775, 8.164, 5.7], [1.791, 5.405, 7.226], [3.826, 13.922, 13.267], [14.577, 4.432, 2.287], [14.031, 5.069, 10.919], [7.25, 13.123, 0.624], [7.177, 5.089, 1.675], [9.365, 6.018, 9.484], [5.737, 8.015, 8.736], [11.358, 13.931, 0.18], [3.955, 11.415, 0.902], [0.706, 0.935, 11.026], [12.96, 9.14, 10.244], [9.391, 12.789, 11.764], [13.765, 12.751, 11.873], [11.594, 14.526, 8.916], [1.958, 10.236, 12.006], [2.508, 4.098, 3.02], [3.841, 12.326, 6.482]]}}, "structure_relaxed_by_dft": {"cubic_cell_side_angstrom": 15.015, "positions_angstrom": {"Sb": [[3.787, 1.879, 4.345], [14.687, 5.248, 13.543], [8.115, 4.323, 11.462], [13.476, 10.033, 2.007], [13.442, 12.858, 7.667], [1.477, 11.527, 14.827], [8.834, 7.07, 14.697], [5.087, 9.178, 14.466], [7.964, 8.418, 11.124], [11.797, 14.525, 11.999], [6.72, 1.153, 7.842], [13.232, 13.524, 3.796], [5.223, 3.353, 0.704], [14.988, 9.696, 6.897], [13.247, 2.171, 1.566], [8.684, 2.234, 2.459], [6.31, 7.48, 3.497], [3.9, 1.621, 12.232], [3.599, 14.743, 7.816], [3.635, 7.838, 6.623], [8.043, 12.547, 3.384], [10.795, 4.262, 4.509], [11.604, 6.939, 11.832], [0.816, 0.291, 13.925], [2.862, 9.564, 2.955], [9.743, 11.844, 14.915], [7.154, 9.827, 7.234], [14.372, 3.731, 5.675], [6.873, 5.566, 7.352], [4.209, 12.267, 11.404], [10.127, 14.676, 6.171], [7.833, 0.228, 12.706]], "Se": [[13.309, 7.43, 13.857], [9.853, 8.93, 12.984], [6.24, 1.331, 2.016], [6.156, 2.636, 13.348], [4.845, 5.714, 5.59], [14.94, 11.577, 3.474], [14.584, 14.332, 5.859], [2.399, 2.315, 14.366], [2.304, 1.571, 6.477], [9.513, 14.713, 3.552], [12.353, 2.19, 4.765], [7.879, 13.73, 6.937], [5.178, 9.489, 4.812]], "Te": [[6.513, 10.914, 12.611], [12.494, 2.727, 9.727], [10.605, 7.679, 2.338], [3.692, 5.179, 11.444], [1.904, 3.912, 9.727], [1.622, 13.582, 9.571], [7.284, 9.305, 1.274], [11.124, 8.863, 7.908], [0.164, 0.294, 2.263], [6.477, 6.671, 13.079], [13.008, 8.036, 3.926], [0.957, 7.792, 5.01], [7.294, 3.102, 5.465], [0.888, 8.905, 0.83], [9.293, 10.527, 9.127], [10.425, 4.848, 13.386], [14.65, 2.19, 8.077], [3.278, 14.542, 2.922], [10.498, 11.051, 2.686], [6.074, 14.806, 10.43], [11.428, 11.981, 5.863], [9.195, 2.508, 7.467], [12.422, 5.594, 6.476], [9.917, 1.413, 14.995], [5.517, 14.058, 4.575], [13.525, 1.941, 13.745], [14.873, 7.847, 9.127], [13.174, 11.338, 14.142], [9.46, 1.792, 10.965], [2.315, 10.508, 8.216], [11.532, 5.028, 1.867], [2.026, 6.738, 13.069], [5.862, 3.74, 9.307], [3.935, 7.175, 1.906], [8.866, 8.193, 5.818], [1.531, 5.755, 7.634], [4.014, 14.075, 13.567], [14.776, 4.553, 2.206], [13.721, 5.178, 10.747], [7.463, 13.298, 0.755], [7.509, 4.843, 1.511], [9.377, 6.145, 9.638], [5.625, 7.909, 8.898], [11.626, 13.992, 0.087], [4.114, 11.462, 1.113], [0.855, 0.843, 11.03], [12.766, 9.554, 10.216], [9.46, 12.906, 11.968], [13.727, 12.459, 11.651], [11.707, 14.732, 8.998], [2.2, 10.405, 12.383], [2.426, 4.05, 3.101], [3.812, 12.31, 6.378]]}}, "structure_as_vasp_had_left_it": {"cubic_cell_side_angstrom": 15.011, "positions_angstrom": {"Sb": [[3.743, 1.826, 4.265], [14.844, 5.058, 13.675], [8.114, 4.315, 11.433], [13.124, 9.877, 1.838], [13.291, 12.563, 7.873], [1.249, 11.433, 14.67], [8.826, 7.095, 14.73], [5.115, 9.22, 14.47], [8.033, 8.455, 11.155], [11.795, 14.595, 12.064], [6.551, 1.282, 7.745], [13.017, 13.289, 4.003], [5.039, 3.493, 0.562], [0.016, 9.707, 6.846], [13.404, 2.032, 1.751], [8.435, 2.514, 2.538], [6.297, 7.607, 3.602], [3.967, 1.668, 12.119], [3.348, 15.006, 7.694], [3.667, 8.007, 6.557], [8.046, 12.797, 3.456], [11.165, 3.787, 4.632], [11.678, 6.852, 11.951], [0.895, 0.263, 14.031], [2.757, 9.692, 2.877], [9.68, 11.916, 14.987], [7.18, 9.996, 7.299], [14.817, 3.909, 5.871], [7.007, 5.84, 7.435], [4.151, 12.249, 11.315], [10.085, 14.689, 6.279], [7.867, 0.27, 12.592]], "Se": [[13.29, 7.135, 14.075], [9.947, 8.911, 13.028], [6.066, 1.497, 1.942], [6.24, 2.668, 13.31], [4.967, 5.895, 5.557], [14.635, 11.356, 3.34], [14.634, 13.767, 6.035], [2.452, 2.365, 14.321], [1.784, 1.201, 5.904], [9.487, 14.975, 3.663], [12.943, 1.946, 4.778], [7.831, 13.752, 6.975], [5.104, 9.647, 4.914]], "Te": [[6.489, 10.948, 12.54], [12.603, 2.825, 9.793], [10.466, 7.095, 2.806], [3.663, 5.185, 11.422], [1.879, 3.743, 9.696], [1.58, 13.658, 9.506], [7.354, 9.382, 1.211], [11.19, 8.861, 8.065], [0.232, 0.019, 2.183], [6.525, 6.686, 13.058], [12.872, 7.947, 3.906], [1.1, 7.813, 4.978], [7.302, 3.347, 5.261], [0.837, 8.862, 0.845], [9.352, 10.613, 9.164], [10.355, 4.741, 13.378], [14.719, 2.139, 8.097], [3.347, 14.487, 2.759], [10.495, 11.106, 2.718], [5.983, 14.901, 10.226], [11.313, 11.835, 5.909], [9.109, 2.528, 7.265], [12.551, 5.514, 6.417], [9.738, 1.37, 14.871], [5.554, 14.101, 4.51], [13.568, 1.895, 13.852], [14.826, 7.807, 9.026], [13.165, 11.104, 13.963], [9.417, 1.8, 10.745], [2.341, 10.601, 8.183], [11.536, 4.666, 1.879], [2.128, 6.7, 13.211], [5.838, 3.837, 9.166], [3.96, 7.307, 1.95], [8.81, 8.275, 5.869], [1.62, 5.696, 7.637], [4.081, 14.104, 13.459], [14.91, 4.501, 2.095], [13.855, 5.164, 10.834], [7.395, 13.378, 0.806], [7.239, 5.08, 1.63], [9.459, 6.17, 9.654], [5.702, 8.014, 8.956], [11.456, 14.18, 0.173], [4.002, 11.514, 0.948], [0.928, 0.888, 11.094], [12.807, 9.542, 10.3], [9.5, 12.909, 11.991], [13.862, 12.672, 11.779], [11.795, 14.714, 9.051], [2.131, 10.369, 12.226], [2.578, 4.092, 2.961], [3.838, 12.48, 6.475]]}}, "notes_on_the_results": {"why_null": "Values of youngs_modulus_gpa, bulk_modulus_gpa and shear_modulus_gpa that aren't known to be sound are left out."}, "run_times": ["melt and quench on a learned NEP in LAMMPS, and an anneal on PET-MAD-S 1.6, 6 runs (98 to 102 atoms): 1,110 to 2,302 s each on 4 vCPUs (AMD EPYC).", "r²SCAN+rVV10 relaxation in our DFT code, 5 runs (98 to 102 atoms): 97 to 614 s each on 8 vCPUs (AMD EPYC, Intel Xeon).", "r²SCAN optical spectrum and HSE06 levels in our DFT code, 5 runs (98 to 102 atoms): 120 to 173 s each on 16 vCPUs (AMD EPYC)."]}